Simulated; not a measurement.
{"formula": "Bi6HfO8(PO4)2", "space_group": "C2", "property": "point defect", "of": {"defect": "F on O's site", "site": ["O", "2b", 0, 0.7638, 0.5]}, "method": {"name": "HSE06 supercell at one k-point, with the atoms held where r²SCAN left them after a search in PBEsol, and corrected for its size", "program": "VASP 6.6.1, with our DFT code for the band gap and the permittivities, and pydefect 0.10.1 for the correction"}, "notes": ["Only the nearest neighbours are listed, so longer bonds may be left out.", "In such a compound of Bi, HSE06's gap may be too wide as well as too narrow, and the levels' depths err with it.", "The remaining notes are on the crystal's structure and ground state.", "With spin–orbit coupling a gap in r²SCAN is usually too narrow, so it needn't be nearer the real one than the gap without."], "caution": "Some of these results are doubtful; see the notes after them.", "values": {"host_band_gap_eV": 4.11, "stable_charges": [1, -1], "further_charges_may_be_stable": true, "transition_levels": [{"charges": "+1/-1", "above_valence_band_eV": 3.87, "below_conduction_band_eV": 0.25}]}, "structure": {"cell": {"a": 15.581, "b": 5.458, "c": 11.429, "beta": 132.78}, "sites": [["Bi", "4c", 0.0089, 0, 0.3503], ["Bi", "4c", 0.1654, 0.4974, 0.6786], ["Bi", "4c", 0.1799, 0.5556, 0.0174], ["Hf", "2a", 0, 0.9827, 0], ["P", "4c", 0.1326, 0.4794, 0.2774], ["O", "2b", 0, 0.2493, 0.5], ["O", "2b", 0, 0.7638, 0.5], ["O", "4c", 0.0507, 0.6972, 0.166], ["O", "4c", 0.0683, 0.2427, 0.172], ["O", "4c", 0.1383, 0.4644, 0.4144], ["O", "4c", 0.1465, 0.7367, 0.8189], ["O", "4c", 0.1474, 0.2304, 0.8142], ["O", "4c", 0.1529, 0.9294, 0.058], ["O", "4c", 0.2486, 0.5017, 0.318]], "relaxed_in": "r²SCAN", "starting_structure": "a guess, made by putting other elements into another crystal's structure, and relaxing or resizing it with learned potentials"}, "ground_state": {"method": "r²SCAN", "program": "our DFT code", "energy_above_hull_meV_per_atom": 0, "magnetic_order": "none"}, "notes_on_the_results": {"notes": ["Charges from +1 to −1 were calculated, in a supercell of 75 atoms whose images lie 11.3 Å apart. There, at one mean-value k-point, away from Γ, VASP relaxed 14 defect structures with PBEsol, and then, with r²SCAN, the best at each charge that the defect held. A relaxation stops, often at its first step in the second functional, once it is predicted to gain under 4 meV more in the first or 8 meV in the second, and that gain is counted. One that runs out of steps may have up to 50 meV left. The size correction (after Kumagai and Oba) uses a static permittivity of 19 to 47 by axis. Of three sites it is on the one that is lowest at a charge of +1, by 0.59 and 1.07 eV in PBEsol. Its other charges were started only there, and on another site its levels may differ. Of the nine sites that O has, only three were calculated.", "VASP then ran HSE06 on four of the defect's structures and on the perfect cell, with the atoms held. Those are the states that were stable in r²SCAN or might become so, and the hybrid hasn't tested any other charge. The valence-band top is the perfect cell's highest level, moved by r²SCAN's step from its k-point to the true top, and the gap of 4.1 eV is HSE06's by our DFT code. These values leave out spin–orbit coupling, which narrows the ground state's gap by 0.35 eV.", "As the Fermi level rises through the gap, the defect's charge goes from +1 to −1. (+1/−1) lies 3.87 eV above the valence-band top and 0.25 eV below the conduction-band bottom. It takes more than one electron at once (negative U), and there the charge 0 lies 0.24 eV higher by a hydrogen-like estimate.", "Counting from the valence-band top, the study from r²SCAN's energies, in the same gap, has (+1/0) at 3.83 eV; (0/−1) at 3.86 eV. That study's energy at a charge of 0 isn't plain r²SCAN's, whose self-interaction tends to spread a carrier. The trapped electron's energy is taken from its orbital, as calculated in the same structure without that carrier.", "At a charge of +1, it has 4 Bi at 2.40 to 2.50 Å and 4 O at 2.58 to 2.80 Å, where O had 4 Bi at 2.22 to 2.40 Å and 4 O at 2.65 to 2.81 Å. At a charge of −1, it has 2 Bi at 2.19 to 2.27 Å and 3 O at 2.69 to 2.78 Å, where O had 4 Bi at 2.22 to 2.40 Å and 3 O at 2.65 to 2.69 Å (of which 2 Bi are now 2.79 to 2.86 Å away), and lies 1.0 Å off the site.", "A charge of 0 came out stable in r²SCAN, and here its energy is only an estimate, so the level that skips it may be false.", "The remaining notes are on the crystal's structure and ground state.", "Without spin–orbit coupling, a wide gap in r²SCAN of an oxide of Bi is typically within about 10% of the measured edge of absorption."], "on_the_method": {"known_error": "Twenty donors' levels were 0.13 eV from measured ones on average, but the eight deeper than 0.1 eV were 0.3 off and the worst 1.2."}}, "run_times": {"this_property": ["Our DFT code, r²SCAN single point (25 atoms, 24 k-points): 18 s on 4 vCPUs (AMD EPYC).", "Our DFT code, HSE06 single point with band energies (25 atoms, 24 k-points, bands at 1 k-point): 2.7 min on 16 vCPUs (AMD EPYC).", "Our DFT code, r²SCAN single point with band energies (25 atoms, 72 k-points, bands at 4 k-points): 15 s on 16 vCPUs (AMD EPYC).", "Our DFT code, r²SCAN DFPT Γ-point phonons, permittivity and Born charges with their ground state (25 atoms, 24 k-points, further k-points of its own for the field's response): 1.8 min on 16 vCPUs (AMD EPYC).", "Our DFT code, r²SCAN DFPT Γ-point phonons with their ground state (25 atoms, 120 k-points): 4.3 min on 16 vCPUs (AMD EPYC).", "pydefect, finite-size charge corrections, 18 runs: 2 to 4 s each on 4 vCPUs, summing to 46 s.", "Its runs, timed or not, include those on the perfect crystal, and the semilocal search for the defect's structures."]}}